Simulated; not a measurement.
{"molecule": "Ru(C6H6)2", "what": "How bis(benzene)ruthenium ionises, takes up an electron and breaks into ions, in the gas", "formula": "C12H12Ru", "ligands": {"C6H6": "benzene"}, "about": "Each species is calculated as one molecule in vacuum, in its lowest form found. Molecules are chosen to fill series, and some have never been made.", "series": ["The ions of M(C6H6)2, in the gas", "The ions of Ru(C6H6)L (L neutral), in the gas", "The ions of RuL2 (L neutral), in the gas", "Ions by the loss of C6H6 from M(C6H6)2, in the gas", "Ions by the loss of C6H6 from Ru(C6H6)L (L neutral), in the gas", "Ions by the loss of L from Ru(C6H6)L (L neutral), in the gas", "Ions by the loss of L from RuL2 (L neutral), in the gas"], "method": {"program": "PySCF 2.15.1, with density fitting. Our own code converges most of its orbitals, by direct minimisation, moves the atoms, and does some of its sums in a faster order.", "structures": "Relaxed in ωB97X-D3(BJ) and def2-TZVP (def2-SVP on C and H past 12 atoms), with core potentials beyond Kr, and with diffuse s and p functions for an anion. Differences of its forces gave the harmonic vibrations. Hirshfeld's charges and spins rest on spherical, spin-restricted Hartree–Fock atoms in their ground configurations, with fractional fillings.", "search": "A neutral's shapes, conformers and spins were searched with the learned potential OrbMol-v2, and then with DFT. Each ion was relaxed in its likely spins, first in def2-SVP, from the neutral's structure, from forms that the potential proposed and, with up to 8 atoms, from stretched and bent ones. It's the lowest form that any start reached, even if its bonds changed. Other isomers weren't searched for, and may lie lower.", "energies": "Differences of single points on those structures, with all electrons and scalar relativity (X2C), in x2c-TZVPPall with diffuse s, p and d functions (on H, x2c-TZVPall with a diffuse s). Each electronic state is the lowest found in ωB97X-D3(BJ), and the other methods start from it. Open shells are unrestricted, and so is a singlet where that was found to lower it. The main method is ωB97M-V, whose VV10 term is added after convergence, and B2GP-PLYP is a double hybrid. Each species has the spin that is lowest in ωB97M-V, unless all three other functionals put another lower. PBE0, and r²SCAN more so, tend to spread a hole or an extra electron too widely, which makes such ions too stable. An anion counts only if it holds its electron, in ωB97M-V and at its own structure, since the energy of one that doesn't depends on the basis.", "shared_terms": "Every method's value includes the same spin–orbit shift, from two-component X2C with Boettger's screening, in a split-valence basis, with 30% exact and 70% non-collinear Slater exchange, whose spin part is scaled where a transition metal's spin would otherwise change. In tests that scaling itself lowered a state by up to 0.14 eV (2% of an ionisation energy), and which states had it isn't recorded. The shift can also miss much of a degenerate level's lowering, which matters most in small radicals of heavy metals. Adiabatic values and thresholds are for 0 K, with the same unscaled zero-point energies. Vertical ones have none. An affinity is positive where the anion lies below the neutral.", "neutrals_whose_search_was_refined_in_PBE0-D3(BJ)_in_dft": ["Ru(C6H6)", "C6H6"]}, "checks_against_measurements": ["On 24 measured vertical ionisation energies of transition metals' compounds (d⁰ and d¹⁰ halides and oxides, metallocenes and two carbonyls), ωB97M-V is off by a mean of 0.22 eV (2.3%), which passes the limit of 5% that was set beforehand, as do its trends. It had no case like this one, so this counts as unchecked.", "On 23 measured adiabatic ionisation energies of transition metals' compounds (small oxides, carbonyls, Cp compounds and three monofluorides), ωB97M-V is off by a mean of 0.22 eV (2.9%), which passes the limit of 5% that was set beforehand, as do its trends. It had no case like this one, so this counts as unchecked.", "On 36 measured adiabatic electron affinities of transition metals' compounds (mostly oxides and carbonyls, with only two halides), ωB97M-V is off by a mean of 0.20 eV (9.8%), which passes the limit of 12% that was set beforehand, as do its trends. It had no case like this one, so this counts as unchecked.", "On 14 measured vertical detachment energies (two thirds of them of metal halides' closed-shell anions), ωB97M-V is off by a mean of 0.13 eV (2.7%), but that is too few to judge. It gave no value for 1 more. Its mean signed error is -2.0%, and its largest is 0.22 eV. Its differences between related molecules are 17% off, and 5 of the 5 that are clearly not zero have the right sign. The other methods' mean errors are PBE0-D3(BJ) 11.1% on 14, r²SCAN-D4 15.0% on 14, B2GP-PLYP-D3(BJ) 5.4% on 14, CCSD(T) 1.2% on 14.", "On 16 measured thresholds of dissociative ionisation (of halomethanes, three hydrides and three carbonyls), ωB97M-V is off by a mean of 0.25 eV (2.1%), which passes the limit of 3% that was set beforehand, as do its trends. It had no case like this one, so this counts as unchecked.", "Vertical affinities and the other thresholds have no check of their own."], "check_of_the_search": "120 of these molecules, of up to 25 atoms, were drawn at random and calculated again from other starts, with twice the search. Of 63 main-group ones, 59 kept their ionisation energies and adiabatic affinity within 0.05 eV (about 0.5% of an ionisation energy), and in 1 a value changed by over 0.2 eV or only one search found the ion. Of 57 with a transition metal, 54 kept their ionisation energies and adiabatic affinity within 0.05 eV (about 0.5% of an ionisation energy), and in none a value changed by over 0.2 eV or only one search found the ion.", "check_in_a_second_code": "Psi4 1.11 repeated ωB97M-V's single points for 56 small molecules drawn at random, from its own first guess and with no search for the electronic state. Of 99 adiabatic ionisation energies and affinities, 88 agree within 0.02 eV (about 0.2% of an ionisation energy, or 1% of an affinity), and 9 differ by over 0.1 eV. In 8 of those Psi4's total energies are the higher, as they would be if it stopped in a higher state. The median difference is 0.3 meV. ", "doubts": ["Some of these results are doubtful; see the notes after them."], "ionisation": {"vertical_ionisation_energy": {"eV": {"ωB97M-V": 6.37, "PBE0-D3(BJ)": 6.33, "r²SCAN-D4": 6.34, "B2GP-PLYP-D3(BJ)": 6.62}, "agreement": "They agree on its sign, and span 0.29 eV (5% of ωB97M-V's).", "of_which_eV": {"spin–orbit": -0.01}}, "adiabatic_ionisation_energy": {"eV": {"ωB97M-V": 5.31, "PBE0-D3(BJ)": 5.4, "r²SCAN-D4": 5.46, "B2GP-PLYP-D3(BJ)": 5.69}, "agreement": "They agree on its sign, and span 0.38 eV (7% of ωB97M-V's).", "of_which_eV": {"zero-point": 0.02, "spin–orbit": 0.0}}, "the_ion's_relaxation_from_the_neutral's_structure_in_ωB97M-V_eV": -1.08, "the_orbital_that_is_emptied_in_ωB97M-V": {"percent_on": {"C 2p": 60, "Ru 4d": 32}, "rms_radius_Å": 2.0, "without_that_electron_it_is_a": "doublet"}}, "attachment": {"adiabatic_electron_affinity": {"the_ion_is": "rearranged", "eV": {"ωB97M-V": -0.23, "PBE0-D3(BJ)": 0.0, "r²SCAN-D4": 0.22, "B2GP-PLYP-D3(BJ)": 0.09}, "agreement": "They disagree on its sign, and span 0.45 eV (196% of ωB97M-V's).", "of_which_eV": {"zero-point": 0.18, "spin–orbit": 0.0}}, "anion's_vertical_detachment_energy": {"the_ion_is": "rearranged", "eV": {"ωB97M-V": 0.87, "PBE0-D3(BJ)": 1.03, "r²SCAN-D4": 1.16, "B2GP-PLYP-D3(BJ)": 1.14}, "agreement": "They agree on its sign, and span 0.29 eV (33% of ωB97M-V's).", "of_which_eV": {"spin–orbit": -0.01}}, "the_extra_electron's_orbital_in_the_relaxed_anion_in_ωB97M-V": {"percent_on": {"C 2p": 68, "Ru 4d": 29}, "rms_radius_Å": 2.3, "without_that_electron_it_is_a": "singlet"}, "notes": ["At the neutral's structure, Ru(C6H6)2⁻ isn't bound in these calculations, so no vertical affinity is given.", "Ru(C6H6)2⁻ has 2 stretched or broken Ru–C bonds (3.11, 3.50 Å).", "A spectrum is unlikely to show the adiabatic value, since that form is so unlike the neutral, and a barrier may lie between them.", "In the search's def2-SVP, the lowest form with the neutral's bonds is a doublet 0.4 eV higher, which may not be a minimum.", "In ωB97M-V the anion lies above the neutral and a free electron, so it's at best metastable.", "With its dipole of 2.6 D in ωB97M-V, the neutral may hold an electron very weakly at its own structure, farther out than these bases reach."]}, "breaking": {"a_threshold_is": "The least energy that an electron has to bring, for two parts at rest in their lowest forms. An ion can appear later than that, since no barrier or rate of breaking is calculated, and attachment happens only at the molecule's resonances, which aren't calculated either. A negative threshold means that the step gives out energy. To break a bond into neutrals or an ion pair, an electron usually has to excite the molecule first, which can take several eV more than the energy given. Only the breaks that are listed were calculated, and another, such as one within a ligand or the loss of H2 or HX, may need less.", "breaks": [{"parts": [{"species": "Ru(C6H6)", "name": "(benzene)ruthenium", "spins": {"Ru(C6H6)": "triplet", "Ru(C6H6)⁺": "doublet", "Ru(C6H6)⁻": "quartet"}, "in_ωB97M-V_eV": {"adiabatic ionisation energy": 6.14, "adiabatic electron affinity": 0.26}}, {"species": "C6H6", "name": "benzene", "spins": {"C6H6": "singlet", "C6H6⁺": "doublet"}, "in_ωB97M-V_eV": {"adiabatic ionisation energy": 9.08}, "notes": ["No form of C6H6⁻ was found that holds its electron and lies less than 1 eV above C6H6, in ωB97X-D3(BJ) and without zero-point energy."]}], "thresholds": [{"bond dissociation energy at 0 K": "Ru(C6H6)2 → Ru(C6H6) + C6H6", "eV": {"ωB97M-V": 1.86, "PBE0-D3(BJ)": 1.9, "r²SCAN-D4": 2.04, "B2GP-PLYP-D3(BJ)": 2.4}, "agreement": "They agree on its sign, and span 0.54 eV (29% of ωB97M-V's).", "of_which_eV": {"zero-point": -0.05, "spin–orbit": 0.0}}, {"dissociative ionisation": "e⁻ + Ru(C6H6)2 → Ru(C6H6)⁺ + C6H6 + 2 e⁻", "eV": {"ωB97M-V": 8.01, "PBE0-D3(BJ)": 8.17, "r²SCAN-D4": 8.37, "B2GP-PLYP-D3(BJ)": 8.76}, "agreement": "They agree on its sign, and span 0.75 eV (9% of ωB97M-V's).", "of_which_eV": {"zero-point": -0.01, "spin–orbit": -0.02}, "dissociation_energy_of_Ru(C6H6)2⁺_into_these_in_ωB97M-V_eV": 2.69}, {"dissociative ionisation": "e⁻ + Ru(C6H6)2 → Ru(C6H6) + C6H6⁺ + 2 e⁻", "eV": {"ωB97M-V": 10.94, "PBE0-D3(BJ)": 10.96, "r²SCAN-D4": 11.06, "B2GP-PLYP-D3(BJ)": 11.54}, "agreement": "They agree on its sign, and span 0.60 eV (5% of ωB97M-V's).", "of_which_eV": {"zero-point": -0.12, "spin–orbit": 0.0}, "dissociation_energy_of_Ru(C6H6)2⁺_into_these_in_ωB97M-V_eV": 5.63}, {"dissociative attachment": "e⁻ + Ru(C6H6)2 → Ru(C6H6)⁻ + C6H6", "eV": {"ωB97M-V": 1.6, "PBE0-D3(BJ)": 1.45, "r²SCAN-D4": 1.39, "B2GP-PLYP-D3(BJ)": 1.92}, "agreement": "They agree on its sign, and span 0.53 eV (33% of ωB97M-V's).", "of_which_eV": {"zero-point": -0.1, "spin–orbit": 0.0}, "dissociation_energy_of_Ru(C6H6)2⁻_into_these_in_ωB97M-V_eV": 1.37}, {"ion pair": "e⁻ + Ru(C6H6)2 → Ru(C6H6)⁻ + C6H6⁺ + e⁻", "eV": {"ωB97M-V": 10.68, "PBE0-D3(BJ)": 10.51, "r²SCAN-D4": 10.41, "B2GP-PLYP-D3(BJ)": 11.06}, "agreement": "They agree on its sign, and span 0.65 eV (6% of ωB97M-V's).", "of_which_eV": {"zero-point": -0.17, "spin–orbit": 0.0}}]}], "notes": ["In ωB97M-V the lowest dissociative ionisation here is e⁻ + Ru(C6H6)2 → Ru(C6H6)⁺ + C6H6 + 2 e⁻, at 8.01 eV. It's the lowest in the other methods too."]}, "structures": [{"species": "Ru(C6H6)2", "spin": "singlet", "spins_relaxed": ["singlet", "triplet"], "starts_relaxed": {"by the learned potential": 38, "by DFT": 3}, "in_ωB97X-D3(BJ)": {"parts": [{"part": "Ru", "count": 1, "Hirshfeld_charge_e": 0.32}, {"part": "C6H6", "count": 1, "distances_Å": {"Ru–C": [2.111, 2.111, 2.146, 2.146, 2.998, 2.999]}, "Hirshfeld_charge_e": -0.32}, {"part": "C6H6", "count": 1, "distances_Å": {"Ru–C": [2.179, 2.179, 2.212, 2.212, 2.234, 2.234]}, "Hirshfeld_charge_e": -0.01}], "angles_degrees": {"C6H6–Ru–C6H6": [165]}, "zero_point_energy_eV": 5.604, "atoms_Å": "Ru 0.000 0.000 0.000; C -0.647 -2.599 1.348; C 0.129 -2.978 0.327; C 0.208 -1.985 -0.787; C -1.041 -1.379 -1.212; C -1.867 -0.977 -0.126; C -1.283 -1.258 1.173; H -0.894 -3.236 2.203; H 0.597 -3.963 0.243; H 0.951 -2.169 -1.572; H -1.301 -1.170 -2.253; H -2.805 -0.435 -0.274; H -1.795 -0.827 2.041; C 1.719 0.987 -0.904; C 2.079 0.619 0.433; C 1.261 1.020 1.505; C 0.081 1.789 1.242; C -0.230 2.221 -0.073; C 0.595 1.818 -1.155; H 2.314 0.617 -1.741; H 2.942 -0.024 0.609; H 1.483 0.688 2.520; H -0.590 2.037 2.066; H -1.128 2.815 -0.255; H 0.340 2.097 -2.179"}}, {"species": "Ru(C6H6)2⁺", "spin": "doublet", "⟨S²⟩_in_ωB97M-V": 0.76, "spins_relaxed": ["doublet", "quartet"], "starts_relaxed": {"by the learned potential": 26, "by DFT": 3}, "in_ωB97X-D3(BJ)": {"parts": [{"part": "Ru", "count": 1, "Hirshfeld_charge_e": 0.36, "Hirshfeld_spin": 0.64}, {"part": "C6H6", "count": 1, "distances_Å": {"Ru–C": [2.206, 2.206, 2.243, 2.244, 2.561, 2.562]}, "Hirshfeld_charge_e": 0.31, "Hirshfeld_spin": 0.24}, {"part": "C6H6", "count": 1, "distances_Å": {"Ru–C": [2.218, 2.218, 2.273, 2.274, 2.283, 2.286]}, "Hirshfeld_charge_e": 0.33, "Hirshfeld_spin": 0.12}], "angles_degrees": {"C6H6–Ru–C6H6": [174]}, "zero_point_energy_eV": 5.622, "atoms_Å": "Ru 0.000 0.000 0.000; C -0.597 -2.153 1.253; C 0.202 -2.545 0.197; C -0.021 -1.956 -1.099; C -1.204 -1.227 -1.382; C -2.025 -0.823 -0.297; C -1.622 -1.167 1.019; H -0.415 -2.517 2.267; H 1.041 -3.230 0.345; H 0.656 -2.205 -1.920; H -1.444 -0.932 -2.406; H -2.913 -0.210 -0.464; H -2.207 -0.798 1.864; C 1.745 1.034 -0.896; C 2.124 0.718 0.442; C 1.299 1.123 1.504; C 0.102 1.846 1.225; C -0.211 2.262 -0.096; C 0.616 1.852 -1.164; H 2.353 0.667 -1.726; H 3.015 0.115 0.629; H 1.539 0.841 2.532; H -0.568 2.111 2.045; H -1.112 2.849 -0.285; H 0.365 2.115 -2.194"}}, {"species": "Ru(C6H6)2⁻", "spin": "doublet", "⟨S²⟩_in_ωB97M-V": 0.79, "spins_relaxed": ["doublet", "quartet"], "starts_relaxed": {"by the learned potential": 22, "by DFT": 3}, "in_ωB97X-D3(BJ)": {"parts": [{"part": "Ru", "count": 1, "Hirshfeld_charge_e": 0.31, "Hirshfeld_spin": 0.41}, {"part": "C6H6", "count": 1, "distances_Å": {"Ru–C": [2.002, 2.213, 2.215, 3.109, 3.11, 3.503]}, "Hirshfeld_charge_e": -0.78, "Hirshfeld_spin": 0.57}, {"part": "C6H6", "count": 1, "distances_Å": {"Ru–C": [2.162, 2.194, 2.195, 2.202, 2.202, 2.263]}, "Hirshfeld_charge_e": -0.53, "Hirshfeld_spin": 0.03}], "angles_degrees": {"C6H6–Ru–C6H6": [163]}, "zero_point_energy_eV": 5.421, "atoms_Å": "Ru 0.000 0.000 0.000; C -0.860 -3.059 1.474; C 0.049 -3.083 0.410; C -0.034 -2.113 -0.659; C -1.247 -1.317 -0.849; C -1.894 -1.062 0.439; C -1.808 -2.030 1.509; H -0.780 -3.778 2.298; H 0.864 -3.818 0.398; H 0.584 -2.317 -1.544; H -1.747 -1.186 -1.820; H -2.781 -0.414 0.443; H -2.474 -1.923 2.375; C 0.186 1.727 1.340; C -0.308 2.179 0.078; C 0.382 1.810 -1.118; C 1.612 1.088 -1.032; C 2.082 0.651 0.244; C 1.413 1.010 1.450; H -0.400 1.928 2.241; H -1.254 2.725 0.025; H -0.002 2.125 -2.094; H 2.144 0.792 -1.940; H 2.971 0.015 0.294; H 1.782 0.674 2.421"}}], "notes_on_the_results": {"doubts": ["In the reference determinant of B2GP-PLYP-D3(BJ), Ru(C6H6)2⁻ is a mixture of spins (⟨S²⟩ is 0.91, against 0.75 for a pure doublet), which makes B2GP-PLYP-D3(BJ) less sure."]}, "run_times": ["search over shapes, conformers and spins, with the learned potential OrbMol-v2 (25 atoms): 205 s on 4 vCPUs (AMD EPYC).", "ωB97X-D3(BJ) relaxations of a neutral species, with its vibrations, and its single points in four functionals and with spin–orbit coupling, and its ions at that structure, its Hartree–Fock orbitals and its dipole in small fields, in PySCF (25 atoms): 3,182 s on 16 vCPUs (AMD EPYC).", "search over the ions' shapes, conformers and spins, with the learned potential OrbMol-v2, 3 runs (12 to 25 atoms): 37 to 236 s each on 4 vCPUs (AMD EPYC).", "ωB97X-D3(BJ) relaxations of a cation, with its vibrations, and its single points in four functionals and with spin–orbit coupling, in PySCF (25 atoms): 2,663 s on 16 vCPUs (AMD EPYC).", "ωB97X-D3(BJ) relaxations of an anion, with its vibrations, and its single points in four functionals and with spin–orbit coupling, in PySCF (25 atoms): 5,070 s on 16 vCPUs (AMD EPYC).", "ωB97X-D3(BJ) relaxations of a neutral species, with its vibrations, and its single points in four functionals and with spin–orbit coupling, and its ions at that structure, its Hartree–Fock orbitals and its dipole in small fields, in PySCF (13 atoms): 1,230 s on 8 vCPUs (AMD EPYC).", "ωB97X-D3(BJ) relaxations of a cation, with its vibrations, and its single points in four functionals and with spin–orbit coupling, in PySCF (13 atoms): 905 s on 8 vCPUs (AMD EPYC).", "ωB97X-D3(BJ) relaxations of an anion, with its vibrations, and its single points in four functionals and with spin–orbit coupling, in PySCF (13 atoms): 1,108 s on 8 vCPUs (AMD EPYC).", "ωB97X-D3(BJ) relaxations of a neutral species, with its vibrations, and its single points in four functionals and with spin–orbit coupling, and its ions at that structure, its Hartree–Fock orbitals and its dipole in small fields, in PySCF (12 atoms): 692 s on 4 vCPUs (AMD EPYC).", "ωB97X-D3(BJ) relaxations of a cation, with its vibrations, and its single points in four functionals and with spin–orbit coupling, in PySCF (12 atoms): 923 s on 4 vCPUs (AMD EPYC).", "ωB97X-D3(BJ) relaxations of an anion, in PySCF (12 atoms): 112 s on 4 vCPUs (AMD EPYC).", "a repeat of a neutral's Hartree–Fock orbitals, in PySCF (25 atoms): 44 s on 16 vCPUs (AMD EPYC)."]}